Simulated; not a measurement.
{"formula": "AmNbO4", "space_group": "P2/c", "property": "electric field gradients and quadrupole couplings", "method": {"name": "r²SCAN", "program": "dft", "known_error": "In our tests on 74 crystals, none a known magnet or with a U, 83 quadrupole couplings lay typically 10% from the measured ones, but small ones can be far off, and in four salts with nearly degenerate d orbitals Fe's Mössbauer splittings were mostly 1.6 to 3 times too large."}, "notes": ["The gradients are for atoms at rest. Vzz is the tensor's principal value of largest size. A coupling is the size of eQVzz/h, for the isotope's tabulated quadrupole moment Q (Stone, IAEA, INDC(NDS)-0833, 2021). A site's number counts its element's sites in the structure's order.", "Spin–orbit coupling is left out, which can move the gradients at and beside Am. In our tests it moved some heavy elements' by next to nothing, and Bi's in Bi₂Se₃ by over half.", "The gradients are those of the magnetic state, whose order, uneven filling of the orbitals or slight distortion can give a site a gradient or an asymmetry that the structure's symmetry forbids. Where it makes a site's atoms differ, the largest is given. An NQR line leaves out the hyperfine field of that order, which would split it.", "The remaining notes are on the crystal's structure and ground state.", "Nearly all the compounds of Am from which the hull is built are copies of like elements' compounds, so a missing competing phase is likelier than usual.", "A partly filled 5f shell has several states in r²SCAN, and a calculation can end in one that is up to 0.1 eV per atom above the lowest, with another gap and another ranking of the magnetic orders. In our tests against measurement, r²SCAN bound trivalent americium too weakly, by about 0.8 eV for each Am atom, and tetravalent by 0.4. So it can make americium divalent where it really isn't.", "The ground state's moments on americium are the spins alone, without the orbital moments that spin–orbit coupling brings. In trivalent americium, the usual kind, the orbital moment cancels the spin, so americium may really have no moment.", "r²SCAN puts the filled 5f levels of americium too high and the empty ones too low, so the real gap may be much wider than r²SCAN's, as it was by 1.5 to 2 eV in our tests of three dioxides.", "The ground state's two gaps alone don't show whether spin–orbit coupling has inverted the bands.", "With spin–orbit coupling a gap in r²SCAN is usually too narrow, unless the bands are inverted, so it needn't be nearer the real one than the gap without.", "r²SCAN can choose the wrong magnetic order, or give one to a crystal that really has none."], "caution": "Some of these results are doubtful; see the notes after them.", "values": {"sites": {"Am": {"Vzz_1e21_V_per_m2": null}, "Nb": {"Vzz_1e21_V_per_m2": -10.5, "asymmetry": 0.21, "Vzz_axis": "along a", "isotope": "93Nb", "quadrupole_coupling_size_MHz": 81.1, "highest_NQR_line_MHz": 13.5}, "O1": {"Vzz_1e21_V_per_m2": -1.0, "asymmetry": 0.17, "isotope": "17O", "quadrupole_coupling_size_MHz": 0.618, "highest_NQR_line_MHz": 0.184}, "O2": {"Vzz_1e21_V_per_m2": 2.11, "asymmetry": 0.91, "isotope": "17O", "quadrupole_coupling_size_MHz": 1.31, "highest_NQR_line_MHz": 0.351}}}, "structure": {"cell": {"a": 5.225, "b": 5.543, "c": 5.412, "beta": 95.73}, "sites": [["Am", "2e", 0, 0.2412, 0.25], ["Nb", "2f", 0.5, 0.6983, 0.25], ["O", "4g", 0.2609, 0.0841, 0.6019], ["O", "4g", 0.2698, 0.4419, 0.981]], "relaxed_in": "r²SCAN", "starting_structure": "a guess, made by putting other elements into another crystal's structure, with its cell estimated from like compounds, by learned potentials and a fit to DFT's volumes"}, "ground_state": {"method": "r²SCAN", "program": "dft", "energy_above_hull_meV_per_atom": 6, "magnetic_order": "antiferromagnetic"}, "notes_on_the_results": {"notes": ["In 10²¹ V/m², Vzz comes out as −10.6 (asymmetry 0.56) at Am. That isn't given as a value, since the f shell may be partly filled, and this calculation can't be relied on for which of its orbitals are filled.", "By Löwdin's projections, Nb's d orbitals hold 3.05 electrons, and dxy + dx²−y² − (dxz + dyz)/2 − dz² is −0.05, with z along the axis of Vzz. These counts move charge from anions to cations, so they compare only between sites with like neighbours, and to about 0.03 electron. A positive imbalance makes Vzz more positive, but uneven p orbitals, which aren't counted, often outweigh it.", "Where the asymmetry is near 1, Vzz's sign and axis say little.", "The remaining notes are on the crystal's structure and ground state.", "The crystal lies 6 meV per atom above another structure of this formula, one built by analogy with a form of NdNbO₄, in space group C2/c."]}, "run_times": {"this_property": ["r²SCAN single point with electric field gradients (12 atoms, 240 k-points, spin-polarised): 42 s on 16 vCPUs (Intel Xeon).", "r²SCAN single point (12 atoms, 240 k-points, spin-polarised): 38 s on 16 vCPUs (Intel Xeon).", "Together these used 21 vCPU-minutes."]}}